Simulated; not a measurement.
{"formula": "Hf2TiNiIr2Al3", "space_group": "Amm2", "property": "Mössbauer parameters", "of": {"nucleus": "193Ir"}, "method": {"name": "r²SCAN", "program": "dft", "known_error": "These runs use's own PAW data, which differ from the ground state's."}, "notes": ["Spin–orbit coupling is left out, which can move the gradients at and beside Hf and Ir. In our tests it moved some heavy elements' by next to nothing, and Bi's in Bi₂Se₃ by over half."], "values": {"sites": {"Ir": {"isomer_shift_mm_per_s": 1.49, "quadrupole_splitting_mm_per_s": 6.25, "Vzz_1e21_V_per_m2": 40.3, "asymmetry": 0.2, "Vzz_axis": "along a"}}}, "structure": {"cell": {"a": 3.164, "b": 12.467, "c": 7.242}, "sites": [["Hf", "4d", 0, 0.1976, 0], ["Ti", "2a", 0, 0, 0.4101], ["Ni", "2a", 0, 0, 0.8054], ["Ir", "4e", 0.5, 0.1623, 0.3062], ["Al", "2b", 0.5, 0, 0.0653], ["Al", "4e", 0.5, 0.1251, 0.6711]], "relaxed_in": "r²SCAN", "starting_structure": "a calculated one from the Open Quantum Materials Database"}, "ground_state": {"method": "r²SCAN", "program": "dft", "energy_above_hull_meV_per_atom": 21, "magnetic_order": "none"}, "notes_on_the_results": {"notes": ["The parameters are for atoms at rest. Velocities are for the γ ray of 73 keV. The splitting has the sign of eQVzz, for the ground level's tabulated quadrupole moment Q of +751 mb (Stone, IAEA, INDC(NDS)-0833, 2021).", "By Löwdin's projections in the DFT code, Ir's d orbitals hold 7.97 electrons, and dxy + dx²−y² − (dxz + dyz)/2 − dz² is +0.11, with z along the axis of Vzz. These counts move charge from anions to cations, so they compare only between sites with like neighbours, and to about 0.03 electron. A positive imbalance makes Vzz more positive, but uneven p orbitals, which aren't counted, often outweigh it.", "The isomer shift is against Ir metal, from the density at the nucleus by a straight line that is fitted to the measured shifts of 7 sites. So few sites make the known error itself unsure, and five of them are complex ions, which we calculated in salts of our own choice."]}, "run_times": {"this_property": ["r²SCAN single point with electric field gradients (9 atoms, 2,880 k-points): 2.8 min on 4 vCPUs (Intel Xeon).", "r²SCAN single point with electric field gradients on a coarser k-mesh as a check (9 atoms, 1,344 k-points): 2.5 min on 4 vCPUs (Intel Xeon).", "r²SCAN single point (9 atoms, 600 k-points): 55 s on 4 vCPUs (AMD EPYC).", "Together these used 25 vCPU-minutes."]}}